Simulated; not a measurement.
{"formula": "SiC", "space_group": "F-43m", "property": "the optical frequencies, with the atoms that move in each", "method": {"name": "lattice dynamics at Γ, starting from the crystal as relaxed in r²SCAN0", "program": "our DFT code", "run_in": "r²SCAN0", "as_run": ["Our DFT code calculated the vibrations at Γ by perturbation theory in r²SCAN0, for the relaxed crystal."], "in_general": "The harmonic frequencies at the zone centre of the primitive cell are calculated in the ground state's own method and magnetic order, for a metal or an insulator. They leave out the longitudinal shift, anharmonicity and the rest of the zone, so they can't show that a crystal is stable. Against 15 or more crystals' measurements, r²SCAN's and HSE06's highest frequency was typically 2 or 3% off, more if soft. Our DFT code gives the force constants, or VASP the forces on displaced atoms, from which our own scripts take them. The scripts impose the crystal's symmetry and the acoustic sum rule, and find the modes."}, "notes": ["Our DFT code calculated the vibrations at Γ by perturbation theory in r²SCAN0, for the relaxed crystal."], "structure": {"cell": {"a": 4.337}, "sites": [["Si", "4a", 0, 0, 0], ["C", "4c", 0.25, 0.25, 0.25]], "relaxed_in": "r²SCAN0", "starting_structure": "a measured one from the Crystallography Open Database"}, "values": {"lowest_optical_vibration_at_Γ_in_cm⁻¹": 822, "highest_vibration_at_Γ_without_the_longitudinal_shift_in_cm⁻¹": 822}, "notes_on_the_results": {"notes": ["Optical vibrations at Γ in cm⁻¹: 822 (×3). Its kinetic energy is 70% C and 30% Si. In a polar crystal these are the transverse frequencies.", "Each element's frequency in cm⁻¹, if one of its atoms moved in every primitive cell, all in step, with the other atoms held, as a root mean square over sites and directions: Si 450 and C 688. That leaves out the forces between an atom and its own copies, the nearest 3.1 Å away, so an atom that moved alone could be far faster. The root mean square of all the frequencies at Γ, with the three acoustic ones as zero, is 581 cm⁻¹."]}, "run_times": {"this_calculation": ["Our DFT code, r²SCAN0 DFPT Γ-point phonons with their ground state (2 atoms, 432 k-points): 11 s on 16 vCPUs (Intel Xeon)."]}}